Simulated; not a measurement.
{"formula": "AlPS4", "space_group": "P-1", "property": "spin–orbit splittings at the band edges", "method": {"name": "r²SCAN with spin–orbit coupling", "program": "dft", "known_error": "In our tests on 11 semiconductors with no atom heavier than tellurium, r²SCAN's split-off energies were typically 5% under the measured ones (in Carrier and Wei, arXiv:cond-mat/0403409), while its gaps are usually too narrow, and its spin splittings have had only one test against measurement (Sakano et al., arXiv:1205.3005)."}, "notes": ["The bands, and so the gap, were made self-consistent with spin–orbit coupling, with no atom moved.", "The crystal has an inversion, which with time reversal keeps every level twofold, so no band's spins are split.", "Coordinates of k are in the reciprocal axes of the conventional cell.", "The remaining notes are on the crystal's structure and ground state.", "The gap in r²SCAN+rVV10 is typically 20 to 30% too narrow, by our tests."], "structure": {"cell": {"a": 5.786, "b": 6.731, "c": 6.877, "alpha": 96.08, "beta": 98.06, "gamma": 90.71}, "sites": [["Al", "2i", 0.227, 0.3702, 0.368], ["P", "2i", 0.2892, 0.7164, 0.7197], ["S", "2i", 0.0587, 0.7324, 0.9129], ["S", "2i", 0.0731, 0.7235, 0.4489], ["S", "2i", 0.4413, 0.0878, 0.2562], ["S", "2i", 0.4548, 0.4409, 0.7176]], "relaxed_in": "r²SCAN+rVV10", "starting_structure": "a calculated one from the Alexandria database"}, "values": {"r²SCAN_gap_without_the_coupling_eV": 2.76, "r²SCAN_gap_with_the_coupling_eV": 2.76, "valence_top_at": "near k = (0.31, 0, −0.13)", "conduction_bottom_at": "near k = (0.47, 0.08, 0.02)", "valence_spin_splitting_meV": 0, "valence_spin_splitting_coefficient_α_eV_Å": 0, "conduction_spin_splitting_meV": 0, "conduction_spin_splitting_coefficient_α_eV_Å": 0}, "ground_state": {"method": "r²SCAN+rVV10", "program": "dft", "energy_above_hull_meV_per_atom": 53, "magnetic_order": "none"}, "notes_on_the_results": {"notes": ["Without the coupling, neither edge is a threefold level that lies clear of the other bands, so no split-off energy is given.", "The remaining notes are on the crystal's structure and ground state.", "The crystal lies 53 meV per atom above another structure of this formula, one built by analogy with a form of GaPS₄, in space group P2_1/c.", "Another structure of this formula, a measured one (COD 1528186) in space group P222, lies 30 meV per atom below the crystal."]}, "run_times": {"this_property": ["r²SCAN single point (12 atoms, 36 k-points): 6 s on 4 vCPUs (AMD EPYC).", "r²SCAN single point (12 atoms, 160 k-points): 9 s on 16 vCPUs (Intel Xeon).", "r²SCAN single point with band energies, 3 runs (12 atoms, 36 k-points): from 4 s (bands at 68 k-points) to 5 s (bands at 90 k-points) on 16 vCPUs, summing to 14 s.", "r²SCAN single point with band energies (12 atoms, 36 k-points, bands at 30 k-points): 13 s on 4 vCPUs (Intel Xeon).", "r²SCAN+SOC single point with band energies (12 atoms, 36 k-points, with a search for the band edges over many further k-points): 8 s on 16 vCPUs (Intel Xeon).", "Together these used 9.5 vCPU-minutes."]}}